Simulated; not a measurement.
{"property": "XPS core-level shifts at a defect", "host": "bulk 2H-MoS₂", "formula": "MoS2", "space_group": "P6_3/mmc", "defect": "Cl on a site of S next to Ta on a site of Mo", "symbol": "Cl_S–Ta_Mo(0)", "charge": 0, "series": ["Core-level shifts of Ta in bulk 2H-MoS₂", "Core-level shifts of Cl in bulk 2H-MoS₂", "Core-level shifts of the host's atoms around a guest on a site of S next to Ta on a site of Mo in bulk 2H-MoS₂"], "method": "Every value is calculated by DFT, and not measured, in the plane-wave PAW program VASP 6.6.1. The cell has 120 sites, on the measured lattice (Physical Review B 65, 0921051, 2002), with one mean-value k-point, a cutoff of 320 eV and the PAW files Cl_GW, Mo_sv, S_GW and Ta_pv. The start is the lowest state of this charge in an earlier search of many sites, shapes and spins, in r²SCAN and HSE06. Its relaxation is in the meta-GGA r²SCAN, as a closed shell. That state's bonds, charges and core levels are used to choose at most three atoms, within 5.5 Å of the defect. On that structure, r²SCAN, the screened hybrid HSE06 and the GGA PBEsol give each one's binding energy as the difference of two total energies (ΔSCF), without and with a whole core hole. Its electron leaves the cell, the valence electrons relax, and the atoms and the other core electrons are held. The hole has no spin, and there is no spin–orbit coupling. Such an energy holds a constant of the PAW file, so only its shift is given, from a reference in the same supercell. Our own code aligns each cell with the perfect one by its far atoms' core levels, and takes out the potential of a charged defect's images, as Kumagai and Oba's point charges (Phys. Rev. B 89, 195205) in the crystal's calculated static permittivity. Bader charges are from critic2, with the smooth valence density summed in the whole density's basins, so they can differ from all-electron ones. The warm-ups start from neutral atoms' density, which in a charged cell draws a harmless warning from VASP's mixer (BRMIX).", "definitions": "A positive shift is to a higher binding energy. It's that between two peaks of one sample, with one Fermi level, in the limit of few defects. A defect that moves the Fermi level also moves all the peaks together, which isn't counted. A charged defect's own potential is counted, with no screening by free carriers or by a nearby defect of the other sign. The initial-state part is from the Kohn–Sham core level in the ground state, and the screening part is the rest, which is negative where the electrons screen the hole better than at the reference. The final state is the one that an SCF with a closed shell reached, and there are no satellites, widths or intensities. Few atoms lie beside a dilute defect, so a shift doesn't show that its peak could be seen. A small v is a vacancy.", "lab_check": "This method missed its lab check, whose mark was a mean miss of 25%. On 36 shifts of a host's atom with one or two known bonds changed, r²SCAN's mean miss was 0.63 eV, or 56% of the measured shifts' mean size (59% in HSE06 and 52% in PBEsol). Of the 34 that were measured at 0.3 eV or more, it gave 33 the right sign and 1 almost no shift, but it gave the smaller shift of Si–H in silicon the wrong sign. All are lines of O, C, Si, Ge or As, so no metal's line was checked, and none was measured at a lone defect in a bulk crystal. They are of the same bond at a surface, at an interface or in a film, where its strain, screening and charge differ. Our shift was too large in 13 of the 14 where our defect was charged (mostly O–H), and too small in 15 of the 22 where it was neutral. On 6 shifts between two forms of a guest, mostly in heavily doped or implanted samples, r²SCAN's mean miss was 2.55 eV (89%), with every sign right. Most of that miss is from two shifts in SiO₂ between forms of opposite charge, which it made about 2.5 times too large.", "known_error": "In our tests in r²SCAN, a cell about twice as large moved 35 shifts at 16 charged defects by a mean 0.02 eV (1.5% of their mean size) and at most 0.08, and 12 shifts at 6 neutral ones by a mean 0.04 eV (6%) and at most 0.15, at a deep defect in silicon. A cutoff of 600 eV with harder PAW files for the light elements moved 20 shifts by a mean 0.01 eV (0.7%). Like atoms' core levels in the perfect cells differ by up to 0.04 eV, and mostly by under 0.01, so a shift of under 0.1 eV means little. Searching 61 defects again, with three times the random moves, found a lower state at 7 of their 183 stable charges (4%).", "notes": ["In our test on one pair of gas molecules, the frozen core of this PAW file for Ta made the Ta 4f shift 16% larger than all-electron ΔSCF's in PySCF.", "In our test on one pair of gas molecules, the frozen core of this PAW file for Mo made the Mo 3d shift 7% larger than all-electron ΔSCF's in PySCF."], "lines": [{"line": "Ta 4f", "atom": "Ta1", "which": "the defect's own Ta", "neighbours_in_r²SCAN": "5 S at 2.42 to 2.43 Å and 1 Cl at 2.50 Å", "Bader_charge_in_r²SCAN_e": 1.74, "against": "the line of Ta_Mo(-1) in the same crystal", "shift_eV": {"r²SCAN": 0.68, "HSE06": 0.7, "PBEsol": 0.65}, "agreement_between_methods": "The three methods agree on the sign. They span 0.05 eV, or 7% of their mean size.", "parts_in_r²SCAN_eV": {"initial_state": 0.7, "screening": -0.02}, "alignment_and_images_included_in_r²SCAN_eV": 0.26, "reference_sites_in_r²SCAN": [{"neighbours": "6 S at 2.44 Å", "Bader_charge_e": 1.74}]}, {"line": "Cl 2p", "atom": "Cl2", "which": "the defect's own Cl", "neighbours_in_r²SCAN": "2 Mo at 2.47 Å, 1 Ta at 2.50 Å and 5 S at 3.17 to 3.19 Å", "Bader_charge_in_r²SCAN_e": -0.54, "against": "the line of Cl_S(+1) in the same crystal", "shift_eV": {"r²SCAN": -0.42, "HSE06": -0.44, "PBEsol": -0.41}, "agreement_between_methods": "The three methods agree on the sign. They span 0.03 eV, or 7% of their mean size.", "parts_in_r²SCAN_eV": {"initial_state": -0.51, "screening": 0.09}, "alignment_and_images_included_in_r²SCAN_eV": -0.29, "reference_sites_in_r²SCAN": [{"neighbours": "3 Mo at 2.47 Å and 1 S at 3.15 Å", "Bader_charge_e": -0.49}]}, {"line": "Mo 3d", "atom": "Mo8", "which": "the Mo whose bonds the defect changes most, or one of several such, which is on or near a site of its own, 2.5 Å from the nearest part of the defect", "neighbours_in_r²SCAN": "5 S at 2.39 to 2.41 Å and 1 Cl at 2.47 Å", "Bader_charge_in_r²SCAN_e": 1.21, "against": "the line of Mo in the perfect crystal", "shift_eV": {"r²SCAN": 0.09, "HSE06": 0.09, "PBEsol": 0.1}, "agreement_between_methods": "The three methods agree that it's within 0.1 eV of zero. They span 0.01 eV.", "parts_in_r²SCAN_eV": {"initial_state": 0.12, "screening": -0.03}, "alignment_and_images_included_in_r²SCAN_eV": -0.04, "reference_sites_in_r²SCAN": [{"neighbours": "6 S at 2.40 Å", "Bader_charge_e": 1.24}]}], "structure_in_r²SCAN": {"shape": "One Ta lies on a 6-fold site of Mo, with 5 S at 2.42 to 2.43 Å and 1 Cl at 2.50 Å. One Cl lies on a 3-fold site of S, with 2 Mo at 2.47 Å, 1 Ta at 2.50 Å and 5 S at 3.17 to 3.19 Å. Those two atoms are 2.50 Å apart.", "largest_force_eV_per_Å": 0.02, "triplet_above_the_closed_shell_at_this_structure_and_k_point_eV": 1.21, "nearest_and_most_shifted_atoms": {"columns": "atom, x, y and z (Å from the defect's middle), Bader charge (e), and initial-state shift (eV; Cl 2p, Mo 3d, S 2p and Ta 4f) from its own site in the perfect crystal, or for one of the defect's own atoms from its reference", "rows": ["Ta1 0.000 -0.939 0.825 +1.74 +0.70", "Cl2 0.000 0.939 -0.825 -0.54 -0.51", "S3 1.604 -1.842 2.394 -0.70 -0.27", "S4 -1.604 -1.843 2.394 -0.70 -0.27", "S5 0.001 0.953 2.344 -0.72 -0.20", "S6 1.616 -1.845 -0.750 -0.71 -0.28", "S7 -1.616 -1.846 -0.750 -0.71 -0.28", "Mo8 -1.615 1.861 0.807 +1.21 +0.12", "Mo9 1.616 1.862 0.807 +1.21 +0.12", "Mo10 1.593 -3.672 0.820 +1.22 -0.14", "Mo11 -1.593 -3.674 0.820 +1.22 -0.14", "S12 -1.596 3.685 -0.744 -0.63 +0.06", "S13 1.597 3.685 -0.744 -0.63 +0.06", "Mo14 -3.182 -0.898 0.821 +1.22 -0.09", "Mo15 3.183 -0.896 0.821 +1.22 -0.09", "S16 -3.188 0.924 -0.738 -0.63 +0.04"]}, "references": {"Cl_S(+1)": "One Cl lies on a 3-fold site of S, with 3 Mo at 2.47 Å and 1 S at 3.15 Å.", "Ta_Mo(-1)": "One Ta lies on a 6-fold site of Mo, with 6 S at 2.44 Å."}, "primitive_cell_Å": ["3.1690 0.0000 0.0000", "-1.5845 2.7444 0.0000", "0.0000 0.0000 12.3240"], "supercell_matrix": [[4, 0, 0], [0, -1, -1], [3, 5, 0]], "nearest_image_Å": 12.7}, "run_times": ["r²SCAN relaxation in VASP, with core levels and a triplet's single point, 3 runs (120 atoms): 502 to 849 s each on 16 vCPUs (AMD EPYC).", "r²SCAN relaxation of the perfect cell in VASP, with core levels (120 atoms): 196 s on 16 vCPUs (AMD EPYC).", "r²SCAN single point in VASP, and its Bader charges in critic2, 4 runs (120 atoms): 123 to 215 s each on 16 vCPUs (AMD EPYC).", "r²SCAN single points without a core hole and with each, in VASP, from a semilocal warm-up, 5 runs (120 atoms): 275 to 619 s each on 16 vCPUs (AMD EPYC, Intel Xeon).", "HSE06 single point without a core hole, in VASP, from a semilocal warm-up, 4 runs (120 atoms): 681 to 1,398 s each on 16 vCPUs (AMD EPYC).", "HSE06 single point with a core hole, in VASP, from a semilocal warm-up, 7 runs (120 atoms): 765 to 1,555 s each on 16 vCPUs (AMD EPYC, Intel Xeon).", "PBEsol single points without a core hole and with each, in VASP, from a semilocal warm-up, 5 runs (120 atoms): 154 to 476 s each on 16 vCPUs (AMD EPYC, Intel Xeon).", "PBEsol single point without a core hole, in VASP, from a semilocal warm-up (120 atoms): 152 s on 16 vCPUs (AMD EPYC)."]}